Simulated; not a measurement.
{"formula": "CaMgPt", "space_group": "P-62m", "property": "plasma frequency and Fermi velocity", "method": {"name": "r²SCAN", "program": "The DFT code and BoltzTraP2 26.3.1", "known_error": "In our tests on 28 metals, its plasma frequencies missed the measured ones by 13% in the median and were mostly too high, most of all in the magnets Fe and FeSn, at 1.7 and 2.6 times the measured."}, "notes": ["BoltzTraP2 interpolated the bands from 252 irreducible k-points. The sums over the Fermi surface are at 300 K, without spin–orbit coupling. The plasma frequency is Drude's, unscreened. All electrons are taken to have one mean free path λ, which isn't calculated. Correlations that make electrons heavier are left out."], "caution": "The crystal's structure or ground state is in some doubt; see the notes after the results.", "values": {"plasma_frequency_eV": 4.24, "rms_fermi_velocity_1e5_m_per_s": 6.75, "resistivity_times_mean_free_path_1e-16_ohm_m2": 19.5, "lowest_plasma_frequency_eV": 3.96, "highest_plasma_frequency_eV": 4.37, "resistivity_times_mean_free_path_along_best_axis_1e-16_ohm_m2": 18.5, "resistivity_times_mean_free_path_along_worst_axis_1e-16_ohm_m2": 22.0}, "structure": {"cell": {"a": 7.269, "c": 4.241}, "sites": [["Ca", "3f", 0.414, 0, 0], ["Mg", "3g", 0.7558, 0, 0.5], ["Pt", "1a", 0, 0, 0], ["Pt", "2d", "1/3", "2/3", 0.5]], "relaxed_in": "r²SCAN", "starting_structure": "a calculated one from the Open Quantum Materials Database"}, "ground_state": {"method": "r²SCAN", "program": "dft", "energy_above_hull_meV_per_atom": 10, "magnetic_order": "none"}, "notes_on_the_results": {"notes": ["The plasma frequency is 4.37 eV in the ab plane and 3.96 along c, with a root mean square of 4.24. On their own k-mesh, these sums have 0.33 states per eV and atom at the Fermi level.", "The resistivity times λ is 18.5 × 10⁻¹⁶ Ω m² in the ab plane and 22.0 along c, with a harmonic mean of 19.5.", "The remaining notes are on the crystal's structure and ground state.", "The crystal lies 10 meV per atom above another structure of this formula, one built by analogy with a form of CaMgPd, in space group Pnma."]}, "run_times": {"this_property": ["r²SCAN single point with band energies (9 atoms, 324 k-points, bands at 48 k-points): 24 s on 4 vCPUs (AMD EPYC).", "r²SCAN single point with band energies, 4 runs (9 atoms, 324 k-points): from 10 s (bands at 108 k-points) to 17 s (bands at 320 k-points) on 16 vCPUs (AMD EPYC), summing to 58 s.", "BoltzTraP2, band interpolation and Boltzmann transport, 3 runs (9 atoms): from 5 s (4 bands, 48 irreducible k-points) to 7 s (5 bands, 252 irreducible k-points) on 4 vCPUs (AMD EPYC), summing to 18 s.", "Together these used 18 vCPU-minutes."]}}